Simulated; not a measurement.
{"formula": "Zr3Ir6Si5", "space_group": "Pmmn", "property": "electric field gradients and quadrupole couplings", "method": {"name": "r²SCAN", "program": "dft", "known_error": "These runs use's own PAW data, which differ from the ground state's."}, "notes": ["The gradients are for atoms at rest. Vzz is the tensor's principal value of largest size. A coupling is the size of eQVzz/h, for the isotope's tabulated quadrupole moment Q (Stone, IAEA, INDC(NDS)-0833, 2021). A site's number counts its element's sites in the structure's order.", "Spin–orbit coupling is left out, which can move the gradients at and beside Ir. In our tests it moved some heavy elements' by next to nothing, and Bi's in Bi₂Se₃ by over half."], "caution": "Some of these results are doubtful; see the notes after them.", "structure": {"origin_choice": 2, "cell": {"a": 3.957, "b": 12.053, "c": 9.217}, "sites": [["Zr", "2a", 0.25, 0.25, 0.242], ["Zr", "4e", 0.25, 0.5868, 0.2536], ["Ir", "2b", 0.25, 0.75, 0.0318], ["Ir", "2b", 0.25, 0.75, 0.5156], ["Ir", "4e", 0.25, 0.0833, 0.4941], ["Ir", "4e", 0.25, 0.5501, 0.9035], ["Si", "2a", 0.25, 0.25, 0.6368], ["Si", "4e", 0.25, 0.1352, 0.9756], ["Si", "4e", 0.25, 0.5801, 0.654]], "relaxed_in": "r²SCAN", "starting_structure": "a calculated one from the Alexandria database"}, "values": {"sites": {"Zr1": {"Vzz_1e21_V_per_m2": -7.13, "asymmetry": 0.05, "isotope": "91Zr", "quadrupole_coupling_size_MHz": 30.3, "highest_NQR_line_MHz": 9.09}, "Zr2": {"Vzz_1e21_V_per_m2": -4.95, "asymmetry": 0.01, "isotope": "91Zr", "quadrupole_coupling_size_MHz": 21.1, "highest_NQR_line_MHz": 6.32}, "Ir1": {"Vzz_1e21_V_per_m2": -19.6, "asymmetry": 0.77, "Vzz_axis": "along b", "isotope": "191Ir", "quadrupole_coupling_size_MHz": 387, "highest_NQR_line_MHz": 212}, "Ir2": {"Vzz_1e21_V_per_m2": -5.62, "asymmetry": 0.1, "Vzz_axis": "along c", "isotope": "191Ir", "quadrupole_coupling_size_MHz": 111, "highest_NQR_line_MHz": 55.5}, "Ir3": {"Vzz_1e21_V_per_m2": -6.31, "asymmetry": 0.59, "Vzz_axis": "at 58° to its shortest bond (to Si)", "isotope": "191Ir", "quadrupole_coupling_size_MHz": 124, "highest_NQR_line_MHz": 65.7}, "Ir4": {"Vzz_1e21_V_per_m2": -10.5, "asymmetry": 0.67, "Vzz_axis": "at 46° to its shortest bond (to Si)", "isotope": "191Ir", "quadrupole_coupling_size_MHz": 207, "highest_NQR_line_MHz": 111}, "Si1": {"Vzz_1e21_V_per_m2": -1.73, "asymmetry": 0.92}, "Si2": {"Vzz_1e21_V_per_m2": 4.59, "asymmetry": 0.19}, "Si3": {"Vzz_1e21_V_per_m2": -2.4, "asymmetry": 0.42}}}, "ground_state": {"method": "r²SCAN", "program": "dft", "energy_above_hull_meV_per_atom": 42, "magnetic_order": "none"}, "notes_on_the_results": {"notes": ["By Löwdin's projections in the DFT code, Ir1's d orbitals hold 8.07 electrons, and dxy + dx²−y² − (dxz + dyz)/2 − dz² is +0.14, with z along the axis of Vzz; Ir3's d orbitals hold 8.07 electrons, and dxy + dx²−y² − (dxz + dyz)/2 − dz² is −0.11, with z along the axis of Vzz; Ir4's d orbitals hold 8.09 electrons, and dxy + dx²−y² − (dxz + dyz)/2 − dz² is +0.09, with z along the axis of Vzz. These counts move charge from anions to cations, so they compare only between sites with like neighbours, and to about 0.03 electron. A positive imbalance makes Vzz more positive, but uneven p orbitals, which aren't counted, often outweigh it.", "The gradient at Ir1, Ir2, Ir3 and Ir4 is less sure than the known error says.", "At Zr1, Zr2, Si1, Si2 and Si3, a coarser mesh of k-points may change the gradient by up to a quarter, or by 0.04 × 10²¹ V/m² where it is small.", "Where the asymmetry is near 1, Vzz's sign and axis say little."]}, "run_times": {"this_property": ["r²SCAN single point with electric field gradients (28 atoms, 216 k-points): 3.9 min on 4 vCPUs (Intel Xeon).", "r²SCAN single point with electric field gradients on a coarser k-mesh as a check (28 atoms, 144 k-points): 98 s on 4 vCPUs (Intel Xeon).", "r²SCAN single point (28 atoms, 192 k-points): 33 s on 16 vCPUs (Intel Xeon).", "Together these used 31 vCPU-minutes."]}}